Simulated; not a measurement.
{"material": "amorphous SiO₂/largely crystalline HfO₂ with an oxide layer of 75% Ca and 25% P", "family": "dipole layers between amorphous silica and largely crystalline hafnia", "design": {"dopant": "P", "codopant": "Ca", "share": 75}, "added_cations_1e14_per_cm2": {"Ca": 5.44, "P": 1.81}, "method": "Learned potentials made this structure. NEP89 quenched the two films, and PET-MAD relaxed them, and then, with every mass set to 25 u, melted the middle of the stack at 5000 K, held it at 3200 K for 4.5 ps, cooled it to 1400 K in 9 ps and then to 100 K, and relaxed it. r²SCAN at 500 eV (PAW, Γ point, dipole correction) then relaxed it for up to 12 steps, towards 0.12 eV/Å. Atoms tagged 0 stayed where the potentials put them, and those tagged 2 moved as one body. The undoped stacks' and crystalline oxides' values were calculated beforehand in the DFT code, with the same PAW files. A threshold shift is the vacuum step of a blank, which is the same stack with a layer of HfO₂, less this stack's. In trials with P alone, no chain of bonds joined the silica to the hafnia in 3 of 16 cells. The shift of such a cell is that of two separate faces with the oxide between them, and not of a bonded gate stack.", "check_against_measurements": "This method missed its check: for six elements, differences between mean shifts were 0.32 V off, where 0.25 was allowed and predicting no change gives 0.44. That supports a large change's direction, and not its size. The other quantities are unchecked. No measured shift was compared for Ca. No measured shift was compared for P.", "limits": "There is no silicon channel, gate metal or fixed charge, and the layer was put at the interface by hand. The potentials have no explicit long-range electrostatics. PET-MAD's energies favour large dipoles more than r²SCAN's do, so it probably exaggerates differences between layers. The slab's free faces can set its gap. The melt's height is fixed by an assumed volume for each oxide, which the added thickness mostly repeats.", "note": "This is one small glass. Its step scatters from glass to glass by 0.6 to 1.2 V, depending on the layer, so only the mean of many is a prediction. A state's shares are as the DFT code divides it among the atoms, and another division would give other shares.", "zero_of_the_shifts": "The blank only adds HfO₂ to HfO₂, which should shift nothing, yet its vacuum step lies 0.26 ± 0.05 V from that of the stack with no layer, for an unknown cause. So the zero of these shifts is unsure by about that much, and those from the blank were mostly more negative than the measured ones.", "threshold_shift_of_all_cells_V": {"mean": -0.69, "standard_error": 0.088, "cells": 128, "mean_from_the_stack_with_no_layer": -0.425}, "r2SCAN": {"vacuum_step_hafnia_less_silica_eV": -0.985, "slab_gap_eV": 4.083, "highest_filled_state_shares": {"Si": 0.0, "O": 0.93, "Hf": 0.05, "Ca": 0.02, "P": 0.0}, "lowest_empty_state_shares": {"Si": 0.0, "O": 0.4, "Hf": 0.6, "Ca": 0.0, "P": 0.0}, "threshold_shift_V": -0.881, "largest_force_left_eV_per_angstrom": 0.099, "dopants": {"Ca": {"effective_coordination_number": 5.6, "oxygen_bond_angstrom": 2.381, "share_of_its_oxygens_on_Si": 0.31, "share_of_its_oxygens_on_Hf": 0.77}, "P": {"effective_coordination_number": 3.95, "oxygen_bond_angstrom": 1.538, "share_of_its_oxygens_on_Si": 0.38, "share_of_its_oxygens_on_Hf": 0.25}}, "Si_O_Si_bridges": 41, "oxygens_on_one_Si": 14, "O_O_bonds": 0}, "structure_from_the_learned_potentials": {"cell_angstrom": [10.5, 10.5, 29.0], "elements": "Si O O O O Si O Si O O O O O O O O Si O O O O Si Si O Si Si Si Si O O O O O O O O O Si O O O Si Si O O O Si O Si Si Si Si O O Si O O O O O O O Si Si O O Si Si O Si O O O O O O O Hf O O O O O O Hf Hf Hf Hf Hf Hf Hf O O Hf Hf Hf Hf Hf Hf Hf Hf Hf Hf O O O O O Hf O O O Hf O O Hf O O O O O O O O O O O O O Hf O O Hf O O O O O Hf O O O O O O O Ca Ca O P Ca O Ca P O O O O O O Ca O Ca", "tags": "0000011001100101111111111000100010000001101111100111010010010100111111102211121211121211122221211111122122122111212211122212221222112222111221121111111111111111111", "positions_angstrom": [[9.438, 1.567, 7.349], [3.667, 6.087, 7.509], [10.252, 8.343, 5.729], [7.912, 2.169, 7.502], [0.241, 3.894, 8.631], [9.881, 9.298, 11.783], [2.446, 1.714, 15.683], [0.986, 3.529, 7.257], [6.335, 0.138, 7.264], [6.694, 5.702, 11.554], [6.42, 0.36, 11.128], [3.45, 8.221, 9.032], [4.907, 9.695, 5.372], [1.648, 2.019, 10.661], [9.073, 8.654, 8.228], [0.355, 8.759, 12.984], [10.359, 4.232, 12.496], [6.637, 3.024, 11.556], [0.194, 4.827, 10.997], [4.566, 2.149, 14.432], [6.409, 10.431, 13.659], [6.32, 7.089, 10.824], [7.595, 4.337, 11.466], [8.729, 4.524, 12.63], [9.84, 4.784, 9.628], [6.342, 1.71, 7.619], [2.511, 9.424, 8.442], [1.383, 8.343, 5.932], [8.355, 9.375, 12.3], [2.467, 2.821, 7.38], [5.47, 8.047, 7.312], [5.261, 2.635, 6.803], [0.157, 2.767, 12.963], [9.355, 0.16, 6.569], [1.267, 4.969, 6.583], [10.402, 2.577, 6.493], [9.43, 6.233, 8.969], [3.481, 10.419, 5.784], [10.253, 1.352, 8.743], [1.746, 10.236, 9.565], [5.292, 6.666, 9.637], [2.72, 5.62, 6.262], [3.403, 1.033, 14.474], [8.382, 4.164, 10.036], [5.957, 1.968, 9.17], [5.909, 8.323, 11.918], [2.8, 2.145, 11.803], [7.583, 8.795, 5.984], [6.082, 9.27, 6.448], [5.825, 1.844, 10.767], [6.784, 9.745, 12.231], [9.052, 7.688, 9.481], [2.229, 6.995, 5.498], [10.281, 0.236, 11.18], [9.071, 9.065, 6.64], [2.196, 9.582, 5.214], [6.23, 1.059, 16.242], [1.453, 8.596, 7.538], [3.56, 4.339, 5.596], [7.568, 7.765, 10.082], [3.37, 10.364, 7.424], [10.064, 8.182, 10.634], [4.518, 7.212, 8.321], [3.714, 2.834, 6.283], [7.694, 9.563, 15.657], [10.034, 6.58, 17.814], [7.169, 0.454, 15.029], [9.838, 4.951, 17.437], [2.642, 1.048, 13.005], [0.69, 0.887, 10.006], [4.254, 1.912, 11.134], [3.457, 1.497, 5.353], [0.216, 9.783, 21.76], [3.72, 2.009, 21.968], [10.431, 9.276, 17.662], [5.38, 3.379, 20.228], [3.676, 4.843, 17.248], [7.219, 0.537, 23.349], [8.274, 4.454, 17.631], [7.215, 9.782, 21.762], [2.919, 4.446, 14.765], [5.363, 0.659, 20.056], [8.622, 5.692, 20.01], [5.467, 6.943, 23.78], [7.261, 0.43, 19.724], [3.718, 0.535, 23.347], [7.228, 4.13, 19.617], [7.638, 2.614, 16.757], [0.149, 9.68, 19.583], [1.967, 8.374, 22.244], [8.968, 3.127, 22.264], [8.966, 4.501, 23.733], [1.969, 1.687, 23.784], [4.101, 3.127, 16.152], [5.468, 8.373, 22.244], [10.436, 6.225, 19.919], [5.557, 6.029, 16.798], [3.613, 7.933, 19.378], [0.015, 2.362, 19.185], [3.542, 1.123, 19.565], [3.753, 4.377, 19.349], [7.217, 5.793, 23.359], [3.717, 5.794, 23.358], [9.711, 2.2, 17.387], [8.967, 6.942, 23.779], [5.466, 9.748, 23.711], [6.011, 3.918, 16.293], [1.965, 4.501, 23.733], [5.468, 3.125, 22.265], [7.451, 9.519, 18.388], [0.057, 4.589, 16.073], [2.25, 3.027, 20.066], [0.217, 5.793, 23.357], [3.91, 2.397, 18.078], [3.715, 4.533, 21.779], [0.218, 0.537, 23.347], [9.331, 0.677, 19.823], [5.354, 8.234, 20.205], [0.256, 4.45, 18.749], [0.216, 4.535, 21.778], [5.467, 4.502, 23.733], [7.218, 4.535, 21.778], [3.768, 10.056, 15.029], [0.218, 2.012, 21.969], [8.97, 9.746, 23.712], [1.966, 6.943, 23.778], [9.806, 7.941, 15.149], [3.718, 7.257, 21.962], [0.216, 7.256, 21.961], [8.968, 8.372, 22.244], [7.252, 7.131, 17.153], [9.34, 8.147, 20.11], [1.969, 3.126, 22.264], [8.968, 1.685, 23.786], [7.217, 7.256, 21.961], [7.219, 2.011, 21.97], [3.55, 9.879, 18.46], [5.796, 5.469, 18.926], [8.76, 8.42, 16.864], [5.47, 1.686, 23.786], [1.968, 9.748, 23.713], [1.703, 8.402, 20.107], [8.274, 1.655, 14.988], [3.713, 9.782, 21.759], [2.815, 3.699, 12.337], [8.97, 3.144, 20.233], [0.123, 2.133, 15.054], [7.195, 7.37, 19.461], [0.992, 5.17, 13.36], [2.546, 4.875, 13.32], [3.961, 8.053, 13.768], [1.774, 8.036, 14.957], [5.393, 9.35, 16.807], [0.469, 8.754, 14.558], [5.169, 7.048, 15.221], [0.469, 10.208, 15.004], [2.674, 6.053, 19.535], [3.271, 6.101, 12.889], [7.154, 2.198, 18.629], [1.405, 0.766, 19.118], [1.877, 5.988, 16.196], [4.264, 7.464, 17.6], [1.958, 10.212, 16.784]]}, "structure_after_r2SCAN": {"cell_angstrom": [10.5, 10.5, 29.0], "elements": "Si O O O O Si O Si O O O O O O O O Si O O O O Si Si O Si Si Si Si O O O O O O O O O Si O O O Si Si O O O Si O Si Si Si Si O O Si O O O O O O O Si Si O O Si Si O Si O O O O O O O Hf O O O O O O Hf Hf Hf Hf Hf Hf Hf O O Hf Hf Hf Hf Hf Hf Hf Hf Hf Hf O O O O O Hf O O O Hf O O Hf O O O O O O O O O O O O O Hf O O Hf O O O O O Hf O O O O O O O Ca Ca O P Ca O Ca P O O O O O O Ca O Ca", "tags": "0000011001100101111111111000100010000001101111100111010010010100111111102211121211121211122221211111122122122111212211122212221222112222111221121111111111111111111", "positions_angstrom": [[9.438, 1.567, 7.349], [3.667, 6.087, 7.509], [10.252, 8.343, 5.729], [7.912, 2.169, 7.502], [0.241, 3.894, 8.631], [9.768, 9.296, 11.761], [2.124, 1.638, 15.532], [0.986, 3.529, 7.257], [6.335, 0.138, 7.264], [6.65, 5.662, 11.532], [6.311, 0.311, 11.042], [3.45, 8.221, 9.032], [4.907, 9.695, 5.372], [1.586, 2.033, 10.597], [9.073, 8.654, 8.228], [0.207, 8.697, 12.956], [10.253, 4.182, 12.48], [6.578, 2.976, 11.524], [0.117, 4.79, 10.998], [4.3, 2.072, 14.373], [6.142, 10.347, 13.553], [6.277, 7.035, 10.788], [7.53, 4.288, 11.43], [8.631, 4.456, 12.618], [9.801, 4.768, 9.612], [6.342, 1.71, 7.619], [2.511, 9.424, 8.442], [1.383, 8.343, 5.932], [8.237, 9.4, 12.264], [2.467, 2.821, 7.38], [5.47, 8.047, 7.312], [5.261, 2.635, 6.803], [0.063, 2.715, 12.927], [9.355, 0.16, 6.569], [1.267, 4.969, 6.583], [10.402, 2.577, 6.493], [9.43, 6.233, 8.969], [3.481, 10.419, 5.784], [10.253, 1.352, 8.743], [1.737, 10.217, 9.574], [5.261, 6.595, 9.607], [2.72, 5.62, 6.262], [3.14, 0.957, 14.382], [8.332, 4.151, 10.002], [5.915, 1.97, 9.15], [5.826, 8.268, 11.835], [2.719, 2.124, 11.751], [7.583, 8.795, 5.984], [6.082, 9.27, 6.448], [5.75, 1.814, 10.736], [6.65, 9.699, 12.155], [9.007, 7.674, 9.464], [2.229, 6.995, 5.498], [10.226, 0.215, 11.16], [9.071, 9.065, 6.64], [2.196, 9.582, 5.214], [5.942, 0.912, 16.151], [1.453, 8.596, 7.538], [3.56, 4.339, 5.596], [7.51, 7.717, 10.026], [3.37, 10.364, 7.424], [9.981, 8.174, 10.632], [4.518, 7.212, 8.321], [3.714, 2.834, 6.283], [7.432, 9.447, 15.516], [9.677, 6.464, 17.651], [6.888, 0.346, 14.935], [9.468, 4.835, 17.301], [2.495, 0.954, 12.866], [0.659, 0.858, 10.001], [4.184, 1.913, 11.101], [3.457, 1.497, 5.353], [-0.205, 9.684, 21.609], [3.299, 1.91, 21.818], [10.076, 9.161, 17.53], [4.964, 3.269, 20.08], [3.301, 4.756, 17.161], [6.798, 0.437, 23.198], [7.902, 4.362, 17.48], [6.794, 9.683, 21.611], [2.776, 4.472, 14.696], [4.976, 0.559, 19.953], [8.233, 5.59, 19.865], [5.046, 6.844, 23.629], [6.866, 0.346, 19.571], [3.297, 0.436, 23.197], [6.823, 4.036, 19.471], [7.278, 2.529, 16.626], [-0.256, 9.592, 19.445], [1.546, 8.275, 22.094], [8.547, 3.028, 22.114], [8.545, 4.402, 23.583], [1.548, 1.587, 23.633], [3.755, 3.056, 16.07], [5.047, 8.274, 22.094], [10.048, 6.132, 19.787], [5.189, 5.948, 16.677], [3.202, 7.844, 19.247], [-0.37, 2.27, 19.093], [3.162, 1.031, 19.466], [3.349, 4.291, 19.224], [6.796, 5.694, 23.208], [3.296, 5.694, 23.208], [9.335, 2.1, 17.29], [8.546, 6.843, 23.629], [5.045, 9.648, 23.561], [5.651, 3.836, 16.193], [1.544, 4.402, 23.582], [5.048, 3.026, 22.114], [7.072, 9.422, 18.249], [-0.286, 4.451, 15.95], [1.826, 2.925, 19.933], [-0.204, 5.693, 23.207], [3.51, 2.287, 17.96], [3.294, 4.434, 21.629], [-0.203, 0.437, 23.197], [8.927, 0.58, 19.721], [4.943, 8.128, 20.059], [-0.142, 4.342, 18.623], [-0.205, 4.435, 21.627], [5.046, 4.402, 23.582], [6.797, 4.436, 21.628], [3.48, 9.986, 14.951], [-0.203, 1.912, 21.818], [8.549, 9.647, 23.562], [1.545, 6.843, 23.627], [9.523, 7.828, 15.033], [3.297, 7.158, 21.812], [-0.205, 7.157, 21.81], [8.547, 8.273, 22.094], [6.886, 7.023, 17.05], [8.936, 8.047, 19.951], [1.548, 3.026, 22.114], [8.547, 1.586, 23.636], [6.796, 7.157, 21.811], [6.798, 1.912, 21.819], [3.169, 9.782, 18.37], [5.394, 5.385, 18.809], [8.423, 8.282, 16.753], [5.049, 1.586, 23.636], [1.548, 9.649, 23.562], [1.278, 8.294, 19.969], [7.95, 1.582, 14.864], [3.292, 9.682, 21.609], [2.688, 3.665, 12.307], [8.551, 3.045, 20.086], [-0.209, 2.061, 15.001], [6.794, 7.277, 19.34], [0.85, 5.146, 13.343], [2.404, 4.864, 13.25], [3.684, 8.041, 13.665], [1.496, 8.007, 14.992], [5.06, 9.215, 16.688], [0.19, 8.683, 14.53], [4.866, 7.048, 15.138], [0.122, 10.139, 14.954], [2.229, 5.952, 19.39], [3.093, 6.085, 12.758], [6.753, 2.107, 18.484], [1.011, 0.658, 18.977], [1.498, 5.916, 16.114], [3.865, 7.357, 17.486], [1.625, 10.14, 16.702]]}, "run_times": ["melt and quench of 2 cells with the learned potential PET-MAD, 64 runs (163 atoms): 2,156 to 5,299 s each on 4 vCPUs (AMD EPYC, Intel Xeon).", "r²SCAN relaxation, 128 runs (163 atoms): 114 to 1,486 s each on 16 vCPUs (AMD EPYC, Intel Xeon).", "HSE06 single point, 4 runs (163 atoms): 415 to 686 s each on 16 vCPUs (AMD EPYC, Intel Xeon)."]}